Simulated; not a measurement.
{"formula": "Pd3Bi", "space_group": "P6_3/mmc", "property": "orbital make-up of the electronic states", "method": {"name": "r²SCAN, with Löwdin's projections of the states", "program": "our DFT code", "known_error": "In our tests on 61 crystals, our DFT code and VASP agreed within 0.05 eV on a centre and 1 point on a share nine times in ten, but another choice of orbitals often changes a share by 10 to 60% of itself, and typically moves a centre by 0.1 eV, or by 0.3 for an early metal's d and 0.7 for a metal's p."}, "notes": ["Our DFT code projects the states on free atoms' orbitals, made orthogonal by Löwdin's method, and our own script averages over energy, so counts and shares are approximate.", "A shell's centre is the mean energy of the middle 80% of its filled states, over all its element's atoms, and its marks are the means around their 10% and 90% points. Its count includes its share of the bonds, so a formally empty shell has one too.", "Energies are from the Fermi level, and states are counted down to −12 eV, or −17 for Bi 6s and Bi 6p. A shell may have gaps between its marks, so its centre is a mean and needn't be a level. Weight in a distant band can pull a mark far out, and the centre too.", "Densities of states are of both spins, and are converged to about 5%, except beside narrow peaks and in dips. Those at the Fermi level are averaged over about 0.1 eV, so beside a steep edge they take in its tail.", "The rest of the states lies in shells that aren't named, such as most elements' outer s, or in no orbital, as between the atoms. Most metals' empty p shells aren't projected on, so their neighbours' counts and shares take in part of that weight.", "These states are calculated without spin–orbit coupling, which would split Bi 6p."], "caution": "The crystal's structure or ground state is in some doubt; see the notes after the results.", "structure": {"cell": {"a": 5.791, "c": 4.758}, "sites": [["Pd", "6h", 0.8363, 0.6726, 0.25], ["Bi", "2c", "1/3", "2/3", 0.25]], "relaxed_in": "r²SCAN", "starting_structure": "a calculated one from the Alexandria database"}, "values": {"filled_shells": {"Pd 4d": {"electrons_per_atom": 9.4, "centre_eV": -2.68, "lower_mark_eV": -4.5, "upper_mark_eV": -1.0}, "Bi 6s": {"electrons_per_atom": 1.7, "centre_eV": -11.26, "lower_mark_eV": -12.5, "upper_mark_eV": -2.9}, "Bi 6p": {"electrons_per_atom": 3.0, "centre_eV": -4.32, "lower_mark_eV": -6.0, "upper_mark_eV": -0.9}}, "states_at_the_fermi_level_per_eV_per_atom": 0.68, "mean_states_per_eV_per_atom_in_ranges_from_the_fermi_level": {"−1.5 to 0 eV": 0.94, "−0.3 to 0 eV": 0.56, "0 to 0.3 eV": 0.62, "0 to 1.5 eV": 0.4}, "shares_at_the_fermi_level_percent": {"Pd 4d": 59, "Bi 6p": 24, "Bi 6s": 6, "the rest": 11}, "states_at_the_fermi_level_per_eV_per_atom_of_its_element": {"Pd 4d": 0.53, "Bi 6s": 0.17, "Bi 6p": 0.64}}, "ground_state": {"method": "r²SCAN", "program": "our DFT code", "energy_above_hull_meV_per_atom": 28, "magnetic_order": "none"}, "notes_on_the_results": {"notes": ["Within 1.5 eV of the Fermi level the density of states, per eV and atom and averaged over about 0.1 eV, is highest (2.42) at the lower end of that range. Within 1.5 eV of the Fermi level it is lowest (0.31) at +1.05 eV.", "The remaining notes are on the crystal's structure and ground state.", "The crystal lies 28 meV per atom above another structure of this formula, one from the Materials Project in space group Pmma."]}, "run_times": {"this_property": ["Our DFT code, r²SCAN single point with density of states (8 atoms, 392 k-points, 2,366-point k-mesh for the density of states): 65 s on 4 vCPUs (Intel Xeon)."]}}